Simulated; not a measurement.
{"formula": "Ca2AgGe3", "space_group": "Fmmm", "property": "relaxed structure and formation energy", "method": {"name": "r²SCAN", "program": "dft", "known_error": "On alloys and other crystals with few anions or none in our tests, it missed measured formation enthalpies by 0.05 eV per atom and volumes by 1.5% on average. Its competing phases and elements may have used any of our builds. Put on one zero, their energies agreed within 0.13 meV per atom in nine of ten, but about one magnetic run in fifty ended in another state."}, "notes": ["A learned potential took the relaxation's first steps, and DFT finished it. No distortion of lower symmetry was looked for, except any that an order of spins or orbitals brings, so the crystal may be unstable against one.", "The hull is built from a list of measured and predicted phases of these elements, in the same method. Most of those were relaxed by a learned potential and then loosely by DFT, which in a few left the potential's cell as it was.", "In our tests the cohesive energies of 22 transition metals missed by 0.4 eV per atom on average, and a compound carries its elements' errors in proportion.", "The states at the Fermi level are averaged over about 0.1 eV.", "A label such as Ca1 counts that element's sites, in the structure's order.", "The formation energy is relative to fcc Ca, fcc Ag and diamond Ge."], "values": {"formation_energy_eV_per_atom": -0.545, "energy_above_hull_meV_per_atom": 1, "cohesive_energy_eV_per_atom": 3.66, "band_gap_eV": 0.0, "states_at_fermi_level_per_eV_per_atom": 0.17, "unenhanced_sommerfeld_coefficient_mJ_per_K2_per_mol_of_atoms": 0.39, "density_g_per_cm3": 4.94, "volume_Å3_per_atom": 22.76, "magnetic_order": "none", "dimensions_of_bonding": 3, "is_polar": false, "nearest_neighbours_Å": {"Ge–Ge": 2.42, "Ag–Ge": 2.49, "Ca–Ge": 3.23, "Ca–Ag": 3.28}, "neighbours": {"Ca1": "4 Ag at 3.28 Å and 8 Ge at 3.29 Å", "Ca2": "10 Ge (2 at 3.23, 4 at 3.24 and 4 at 3.31 Å) and 2 Ag at 3.30 Å", "Ag": "3 Ge (2 at 2.49 and 1 at 2.50 Å) and 6 Ca (4 at 3.28 and 2 at 3.30 Å)", "Ge1": "2 Ge at 2.44 Å, 1 Ag at 2.50 Å and 6 Ca (2 at 3.23 and 4 at 3.29 Å)", "Ge2": "2 Ge at 2.42 and 2.44 Å, 1 Ag at 2.49 Å and 6 Ca (2 at 3.24, 2 at 3.29 and 2 at 3.31 Å)"}, "lowest_mixture_of_other_formulas": [{"formula": "CaGe2", "space_group": "R-3m", "share_of_atoms": 0.5, "formation_energy_eV_per_atom": -0.56, "structure_is_from": "the Materials Project"}, {"formula": "CaAgGe", "space_group": "Pnma", "share_of_atoms": 0.5, "formation_energy_eV_per_atom": -0.531, "structure_is_from": "the Materials Project"}], "energy_above_that_mixture_meV_per_atom": 1}, "structure": {"cell": {"a": 8.656, "b": 8.544, "c": 14.774}, "sites": [["Ca", "8f", 0.25, 0.25, 0.25], ["Ca", "8g", 0.2461, 0, 0], ["Ag", "8i", 0, 0, 0.3334], ["Ge", "8i", 0, 0, 0.1641], ["Ge", "16m", 0, 0.2475, 0.0819]], "relaxed_in": "r²SCAN", "before_relaxation": {"source": "a calculated one from the Open Quantum Materials Database", "space_group": "Fmmm", "cell": {"a": 8.623, "b": 8.634, "c": 14.924}, "sites": [["Ca", "8f", 0.25, 0.25, 0.25], ["Ca", "8g", 0.2474, 0, 0], ["Ag", "8i", 0, 0, 0.3333], ["Ge", "8i", 0, 0, 0.1641], ["Ge", "16m", 0, 0.2475, 0.082]]}}, "notes_on_the_results": {"notes": ["Another structure of this formula, one built by analogy with a form of Ba₂AgSi₃, in space group Fddd, lies 1 meV per atom above the crystal, which counts as a tie, and has nearly the same volume.", "The relaxed crystal is itself among the listed phases, one built by analogy with a form of Ca₂AgSi₃.", "No moments survive from a start with parallel spins.", "Its electrons could fill whole bands, but these overlap the next by at least 1.17 eV."]}, "run_times": {"relaxation_and_ground_state": ["The learned potential PET-MAD, first guess at the structure, which DFT may not use (12 atoms): 14 s on 4 vCPUs (AMD EPYC).", "r²SCAN single point, 3 runs (12 atoms): from 16 s (128 k-points, light settings) to 27 s (128 k-points, spin-polarised, light settings) on 4 vCPUs (Intel Xeon), summing to 60 s.", "r²SCAN single point (12 atoms, 360 k-points): 14 s on 16 vCPUs (Intel Xeon).", "r²SCAN relaxation (12 atoms, 147 k-points, 5 steps): 8 s on 16 vCPUs (AMD EPYC).", "r²SCAN single point with band energies (12 atoms, 192 k-points, bands at 160 k-points): 25 s on 16 vCPUs (Intel Xeon).", "Together these used 17 vCPU-minutes."]}}